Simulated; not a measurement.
{"formula": "C19H31ClN2O", "space_group": "P1", "property": "refractive index and optical absorption", "method": {"name": "r²SCAN+rVV10 by independent particles, moved to HSE06's gap, without excitons, local fields, phonons or spin–orbit coupling", "program": "dft", "known_error": "In our tests on three crystals of molecules or rare-gas atoms the refractive index was 6 to 9% too high, partly because their relaxed cells are denser than the measured ones."}, "notes": ["Local fields, which are strong in a molecule or a molecular ion, would lower the index most along its bonds, and can halve the birefringence, though they hardly changed a carbonate's.", "The onsets rest on HSE06's gap, which is too narrow in such crystals, and leave out excitons, which lower a real edge and so take back much of that error, or reverse it. In our two tests, that gap lay 0.3 and 0.4 eV above the measured edge of absorption.", "Coordinates of k are in the reciprocal axes of the conventional cell.", "The remaining notes are on the crystal's structure and ground state.", "In a crystal of molecules, the gap in r²SCAN+rVV10 was typically 35 to 45% narrower than by G₀W₀ in our tests."], "values": {"refractive_index_at_long_wavelengths": 1.64, "electronic_permittivity": 2.7, "refractive_index_at_589_nm": 1.67, "refractive_index_at_589_nm_by_polarisation": {"at 16° from b": 1.59, "at 25° from a": 1.68, "at 24° from c": 1.72}, "birefringence_at_long_wavelengths": 0.116, "birefringence_at_589_nm": 0.129, "abbe_number": 44, "onset_of_direct_absorption_at_1_per_μm_eV": 5.78, "onset_above_band_gap_eV": 0.08, "onset_of_direct_absorption_at_10_per_μm_eV": 6.06, "direct_absorption_at_589_nm_per_μm": 0, "efficiency_of_an_ideal_solar_cell_0.5_μm_thick_by_direct_absorption_percent": 0.0}, "structure": {"cell": {"a": 7.173, "b": 7.176, "c": 9.733, "alpha": 102.44, "beta": 95.29, "gamma": 110.61}, "sites": [["C", "1a", 0, 0, 0], ["C", "1a", 0.0054, 0.4328, 0.2394], ["C", "1a", 0.0811, 0.3316, 0.4657], ["C", "1a", 0.1756, 0.5405, 0.168], ["C", "1a", 0.2785, 0.5222, 0.5251], ["C", "1a", 0.2817, 0.7298, 0.5094], ["C", "1a", 0.3793, 0.6631, 0.2704], ["C", "1a", 0.5161, 0.3695, 0.9314], ["C", "1a", 0.6132, 0.8955, 0.8476], ["C", "1a", 0.65, 0.9535, 0.9963], ["C", "1a", 0.7137, 0.3624, 0.7295], ["C", "1a", 0.7245, 0.415, 0.8906], ["C", "1a", 0.7701, 0.8908, 0.7749], ["C", "1a", 0.843, 0.0057, 0.0738], ["C", "1a", 0.871, 0.059, 0.2353], ["C", "1a", 0.8957, 0.347, 0.5231], ["C", "1a", 0.9096, 0.893, 0.2939], ["C", "1a", 0.919, 0.3932, 0.6856], ["C", "1a", 0.9636, 0.9439, 0.851], ["H", "1a", 0.0253, 0.5522, 0.7353], ["H", "1a", 0.0621, 0.8991, 0.2855], ["H", "1a", 0.0849, 0.9393, 0.7934], ["H", "1a", 0.1126, 0.2051, 0.4942], ["H", "1a", 0.1513, 0.0401, 0.0587], ["H", "1a", 0.1282, 0.6451, 0.1202], ["H", "1a", 0.1752, 0.2539, 0.2765], ["H", "1a", 0.1948, 0.4289, 0.08], ["H", "1a", 0.3069, 0.5391, 0.6401], ["H", "1a", 0.3672, 0.9373, 0.3927], ["H", "1a", 0.401, 0.4868, 0.4819], ["H", "1a", 0.448, 0.5586, 0.2967], ["H", "1a", 0.4165, 0.2083, 0.8816], ["H", "1a", 0.4815, 0.7616, 0.216], ["H", "1a", 0.4448, 0.4666, 0.8949], ["H", "1a", 0.4635, 0.8611, 0.7893], ["H", "1a", 0.5238, 0.3956, 0.047], ["H", "1a", 0.5296, 0.9652, 0.0533], ["H", "1a", 0.6093, 0.2015, 0.682], ["H", "1a", 0.6475, 0.4571, 0.6838], ["H", "1a", 0.7344, 0.0784, 0.2647], ["H", "1a", 0.7428, 0.8479, 0.6586], ["H", "1a", 0.7986, 0.3253, 0.9347], ["H", "1a", 0.7665, 0.2011, 0.4769], ["H", "1a", 0.8207, 0.5783, 0.9375], ["H", "1a", 0.8015, 0.7427, 0.2293], ["H", "1a", 0.8532, 0.4641, 0.4885], ["H", "1a", 0.8625, 0.3577, 0.1639], ["H", "1a", 0.8907, 0.9059, 0.4052], ["H", "1a", 0.9813, 0.2912, 0.7252], ["H", "1a", 0.9839, 0.5432, 0.3259], ["O", "1a", 0.2232, 0.8377, 0.5975], ["N", "1a", 0.0415, 0.2704, 0.3019], ["N", "1a", 0.3625, 0.7959, 0.4002], ["Cl", "1a", 0.4375, 0.1927, 0.2785]], "relaxed_in": "r²SCAN+rVV10", "starting_structure": "a measured one from the Crystallography Open Database"}, "ground_state": {"method": "r²SCAN+rVV10", "program": "dft", "energy_above_hull_meV_per_atom": 109, "magnetic_order": "none"}, "notes_on_the_results": {"notes": ["Every transition is moved up by 1.10 eV, which makes the least direct gap 5.75 eV, as in HSE06. The band gap in HSE06 is 5.70 eV, and without phonons nothing is absorbed between the two.", "The transition across r²SCAN+rVV10's least direct gap, at the zone-boundary point k = (0, 0.5, −0.5), is weak: its Kane energy 2|p|²/m is 0.02 eV, as a mean over polarisations. The first transition at that point whose mean Kane energy is 1 eV or more lies 0.39 eV higher.", "Some polarisation reaches 1 per μm at 5.75 eV, and at 6.32 eV all of them do, a spread of 0.57 eV. The first polarisation lies at 38° from c and the last at 14° from b, 89° apart. In between, the strongest absorption falls back to 0.63 per μm, at 5.88 eV.", "Up to 13 eV, the mean ε₂, smoothed by 0.1 eV, has a peak of 5.1 at 6.3 eV."]}, "run_times": {"this_property": ["HSE06 single point with band energies (54 atoms, 12 k-points, bands at 6 k-points): 24 s on 16 vCPUs (AMD EPYC).", "r²SCAN+rVV10 single point with independent-particle optics (54 atoms, 48 k-points, 183 bands, k·p interpolation between the k-points): 54 s on 16 vCPUs (AMD EPYC).", "r²SCAN+rVV10 single point with independent-particle optics (54 atoms, 48 k-points, 1 k-point for the optics, 83 empty bands): 37 s on 16 vCPUs (AMD EPYC).", "Together these used 31 vCPU-minutes."]}}